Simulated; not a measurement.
{"formula": "Ag3Cr(PO4)2", "space_group": "C2/m", "property": "magnetocrystalline anisotropy and orbital moments", "method": {"name": "r²SCAN with spin–orbit coupling, in the projected form, by second variation", "program": "dft", "known_error": "On insulators with first-row d³ or high-spin d⁵ ions in our tests, it missed the measured anisotropy by up to 0.35 meV per magnetic atom. On eight of those in the DFT code, second variation missed by up to 0.13 meV, which was half of that crystal's measured value, and gave the wrong sign for one with a tiny anisotropy. r²SCAN has no unique form for spins that can tilt. On 60 random magnets with small cells, in the DFT code but with older PAW data and coarser k-meshes, the spin–orbit part in its multicollinear form, which we trust less, differed from the projected form's by a median of 21%, and had the other sign for 6. In the projected form, second variation came within 10% of self-consistent runs for 56 of the 58 of those that had both."}, "notes": ["In the calculated order, spins are opposed in half of the Cr–Cr pairs at 5.01 Å and in all at 5.31 Å. The real crystal's pattern can be another.", "Spin–orbit coupling is added to the collinear state by second variation. In r²SCAN the spin moments within atomic spheres are Cr ±2.42 μB. This calculation leaves out the U, so its moments and gap differ from the ground state's. Without spin–orbit coupling, and on a rough k-mesh, the gap is about 2.0 eV.", "The anisotropy is for 0 K, and includes the dipolar energy. We haven't tested the orbital moments against measurements.", "The remaining notes are on the crystal's structure and ground state.", "In our tests on oxides, the gap in r²SCAN with a U missed measured ones by 0.5 eV on average, and was about as often too wide as too narrow.", "r²SCAN+U can choose the wrong magnetic order, or give one to a crystal that really has none."], "caution": "Some of these results are doubtful; see the notes after them.", "values": {"anisotropy_constant_MJ_per_m3": 0.036, "anisotropy_energy_meV_per_magnetic_atom": 0.037, "easy_axis": "[0.05 0 1]", "hard_axis": "[0.25 1 0.01]", "direction_is_clear_of_the_known_error": false, "orbital_moments_μB": {"spins along [0.05 0 1]": {"Cr": -0.027}, "spins along [1 −0.64 0.04]": {"Cr": -0.026}}}, "structure": {"cell": {"a": 8.503, "b": 5.314, "c": 7.382, "beta": 95.52}, "sites": [["Ag", "2a", 0, 0, 0], ["Ag", "4i", 0.3463, 0, 0.8354], ["Cr", "2c", 0, 0, 0.5], ["P", "4i", 0.3355, 0, 0.3034], ["O", "4i", 0.2239, 0, 0.4514], ["O", "4i", 0.2454, 0, 0.1117], ["O", "8j", 0.0549, 0.265, 0.6864]], "relaxed_in": "r²SCAN+U (U = 1 eV on Cr)", "starting_structure": "a guess, made by putting other elements into another crystal's structure, and relaxing or resizing it with learned potentials"}, "ground_state": {"method": "r²SCAN+U", "program": "dft", "energy_above_hull_meV_per_atom": 3, "magnetic_order": "antiferromagnetic"}, "notes_on_the_results": {"notes": ["The easiest direction comes out as [0.05 0 1]. Spins along [1 −0.64 0.04] cost 0.0370 meV per magnetic atom more, and along [0.25 1 0.01], the hardest, 0.0603. The barrier between the first two is K = 0.0357 MJ/m³. K is less than semilocal functionals usually miss by in an insulator, so which direction is easier isn't settled. The order has less symmetry than the crystal, and this is for the domain whose spins are reversed by the shortest step along [110] and kept by that along [1 −1 0].", "In meV per magnetic atom, the energy along [1 −0.64 0.04] less that along [0.05 0 1] is made of +0.043 from spin–orbit coupling in second variation and −0.006 from the dipolar fields between the atoms (without a sample's shape). Half the change in each element's spin–orbit energy is Ag +0.002, Cr +0.040, P +0.000, O +0.001. That splits what two elements cause together equally between them, and would add up to the first part if second order were exact.", "Orbital moments are means over a site's atoms, projected on orthogonalised (Löwdin) atomic orbitals, in second variation, and positive where parallel to the atom's spin.", "The dipolar part is summed over the spin density of the run without spin–orbit coupling. It leaves out each atom's field on itself, taking an atom to be all the points that lie nearest to it. With touching spheres as the atoms, it would be −0.004 meV per magnetic atom, in place of −0.006.", "In its projected form, r²SCAN sees the spin density only along the direction that is being tested, so a tilt of the spins away from that direction has no exchange field.", "The finest k-mesh has 360 points, with a smearing of 0.05 eV. The directions are compared by their free energies at that smearing. The PAW data and the cutoff, of 594 eV, are the defaults of the DFT code."]}, "run_times": {"this_property": ["r²SCAN single point (28 atoms, 45 k-points, spin-polarised): 36 s on 8 vCPUs (Intel Xeon).", "NumPy and SciPy, dipolar sum over the spin density: 18 s on 8 vCPUs (Intel Xeon).", "r²SCAN single point with force-theorem magnetic anisotropy, continued from the converged state (28 atoms, 45 k-points, 360-point k-mesh for the non-self-consistent bands, spin-polarised): 6.2 min on 8 vCPUs (Intel Xeon).", "Together these used 57 vCPU-minutes."]}}